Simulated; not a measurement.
{"title": "The residual resistivity of Co2Si (space group Pnma) with Co on sites of Si, 3.1 for each 100 of all its sites, which is 9% of its Si sites", "composition, at.%": {"Co": 69.8, "Si": 30.2}, "the perfect crystal": "Co2Si (space group Pnma), Pnma (62)", "series": ["The residual resistivity of Co2Si (space group Pnma) with Co on sites of Si", "The residual resistivity of Co2Si (space group Pnma) with defects, about 3 for each 100 of all the crystal's sites", "The residual resistivity of silicides with the other element on sites of Si, about 3 for each 100 of all the crystal's sites"], "method": "The Kubo–Greenwood formula, summed by our own script on the levels and velocities of plane-wave PAW DFT in VASP 6.6.1, in PBEsol, r²SCAN and LDA, all on structures that PBEsol relaxed at 400 eV on 2×2×2 k-points. Each method has one self-consistent run on each cell, on 8 other inequivalent k-points, at 400 eV, with a Gaussian smearing of 0.1 eV and the PBE PAW datasets Si and Co. The moments are collinear and began parallel, but were free to turn over, and no other magnetic order was tried. Each spin's resistivity is fitted alone, and the two are combined in parallel, as if no spin flipped. PBEsol comes first, since r²SCAN tends to overestimate metals' moments. Since weak moments are easily lost, each run's charge first settled without spin, and moments of 0.8 μB on each Co then had 20 steps of plain mixing, before Pulay's. The atoms' relaxation lacked that care, and may have had smaller moments or none. A periodic cell conducts perfectly by itself, so each one's conductivity, as a mean over directions, was summed with an added scattering rate η of 0.1 to 0.5 eV (a Lorentzian's half width), and fitted to 1/(ρ + aη) + cη. The result is the cells' mean ρ, and the extrapolation is our own. The atoms are at rest, so it leaves out phonons, as well as grain boundaries, surfaces, spin–orbit coupling and localisation beyond the cell.", "structures found by": "Three supercells of different shapes each had 128 Co and 64 Si sites. In each, 6 random Si atoms were replaced by Co. Each cell was shaken and relaxed on the learned potential PET-MAD, and PBEsol then relaxed its atoms and its cell. The disorder is frozen in, and wasn't annealed. We didn't calculate whether the crystal would hold so much, or would hold it in this form, so a real film may instead have other defects, clusters or a second phase.", "our tests": "We compared about 680 of our results with about 3 defects for each 100 sites, in PBEsol, with the dilute limit by another method and program, which they needn't match exactly. In hosts with ample carriers, about 530 defects with no spin gave a median of 0.99 times that limit, with four fifths between 0.78 and 1.22 times, and all between 0.3 and 2.5. Another 70 weak scatterers, whose limit is under 5 µΩ·cm, gave 0.8 to 2.3 times, and 34 that were run with spin 0.2 to 1.9. In semimetals and other hosts with few carriers, 46 gave 0.1 to 3.3 times. That leaves out the cases that we call unresolved and ten whose guests lay in another place, and no larger amount was compared. The functionals share these errors, so their spread is no bound on them.", "lab check": "This method narrowly passed its lab check on crystals. r²SCAN (or PBEsol, for three with moments) was off by a factor of 1.32 on average, where our limit for passing is 1.35, against the measured residual resistivities of 21 crystals with 2 to 26% of vacancies or solutes. It gave 0.6 to 1.3 times the measured value, but 3.5 times for one nitride whose perfect crystal is unstable. It put in the right order all ten pairs that differ only in amount, and whose measured values differ by over 20%. None had interstitials or exchanged atoms, and none was of NiAl, TiN, Ru, Mo, Rh or Ir.", "doubts": ["Its moments began parallel, and its electrons' spins never flip. Unaligned moments or spin–orbit coupling could raise the value. r²SCAN tends to overestimate metals' moments.", "Some of these results are doubtful; see the notes after them."], "the methods' range, as % of their mean": 57, "the first cell": {"vectors, Å": [[-9.593, -3.678, -6.968], [-9.602, 3.678, 6.982], [0.006, 11.031, -6.973]], "atoms, Å": [["Si", -11.07, 11.98, -2.76], ["Si", -3.85, 8.28, -7.68], ["Si", -10.55, 2.75, 0.73], ["Si", -11.08, 4.58, 4.21], ["Si", -3.35, 2.77, -4.21], ["Si", -3.85, 0.92, -0.72], ["Si", -10.54, 6.45, 0.74], ["Si", -12.92, 10.1, -4.18], ["Si", -13.43, 8.28, -0.72], ["Si", -10.5, 10.13, -6.28], ["Si", -6.26, 0.93, -2.73], ["Si", -8.14, 2.76, -4.21], ["Si", -5.74, 2.76, -6.22], ["Si", -6.24, 11.95, -2.74], ["Si", -8.15, 2.76, 2.77], ["Si", -8.65, 11.95, -0.74], ["Si", -5.75, 2.77, 0.74], ["Si", -6.25, 4.6, -2.75], ["Si", -8.14, 6.43, -4.22], ["Si", -8.65, 4.62, -0.73], ["Si", -5.75, 6.44, -6.23], ["Si", -15.84, 0.92, -2.74], ["Si", -8.15, 6.41, 2.75], ["Si", -18.24, 0.9, -0.72], ["Si", -5.74, 6.43, 0.73], ["Si", -6.24, 8.27, -2.75], ["Si", -8.14, 10.12, -4.21], ["Si", -8.66, 8.28, -0.75], ["Si", -5.74, 10.11, -6.22], ["Si", -15.89, 4.6, -2.74], ["Si", -15.36, 6.43, -6.21], ["Si", -15.88, 8.26, -2.74], ["Si", -8.14, 6.45, -11.18], ["Si", -8.64, 4.61, -7.69], ["Si", -15.32, 10.11, -6.23], ["Si", -11.04, 8.26, -9.73], ["Si", -12.95, -0.92, -4.21], ["Si", -13.44, 8.28, -7.7], ["Si", -10.52, -0.91, -6.25], ["Si", -1.43, 4.59, -2.73], ["Si", -3.35, 6.43, -4.21], ["Si", -3.84, 4.6, -0.73], ["Si", -10.54, 10.12, 0.75], ["Si", -11.02, 0.92, -2.74], ["Si", -12.95, 2.75, -4.21], ["Si", -13.44, 0.92, -0.74], ["Si", -10.52, 2.74, -6.25], ["Si", -11.05, 4.61, -9.72], ["Si", -3.35, 10.11, -4.21], ["Si", -13.44, 4.59, -7.7], ["Si", -0.94, 10.11, -6.24], ["Si", -11.08, 4.61, -2.78], ["Si", -13.46, 4.59, -0.72], ["Si", -10.56, 6.43, -6.23], ["Si", -6.24, 8.27, -9.72], ["Si", -8.14, -0.93, -4.22], ["Si", -8.63, 8.26, -7.7], ["Si", -15.33, 2.74, 0.76], ["Co", -12.83, 2.75, 0.44], ["Co", -11.16, 11.95, -0.44], ["Co", -10.43, 2.76, 3.03], ["Co", -13.56, 11.94, -3.02], ["Co", -14.19, 0.94, 1.58], ["Co", -9.78, 13.79, -1.52], ["Co", -11.79, 11.92, -5.04], ["Co", -12.2, 2.76, 5.05], ["Co", -12.92, 2.76, 2.74], ["Co", -12.84, 6.43, 0.47], ["Co", -1.57, 0.92, -0.45], ["Co", -10.43, 6.43, 3.05], ["Co", -3.98, 0.93, -3.02], ["Co", -14.19, 4.56, 1.57], ["Co", -0.2, 2.71, -1.55], ["Co", -11.8, 4.63, 1.93], ["Co", -2.59, 2.75, -1.96], ["Co", -12.82, 10.12, -6.51], ["Co", -11.15, 8.28, -0.42], ["Co", -10.42, 10.12, -3.93], ["Co", -13.58, 8.28, -3.01], ["Co", -14.17, 8.24, -5.4], ["Co", -9.81, 10.09, -1.57], ["Co", -11.78, 8.3, -5.05], ["Co", -12.19, 10.15, -1.92], ["Co", -11.1, 8.27, -2.73], ["Co", -8.02, 2.77, -6.51], ["Co", -6.39, 0.92, -0.42], ["Co", -5.63, 2.76, -3.92], ["Co", -8.75, 0.92, -3.05], ["Co", -9.4, 0.91, -5.42], ["Co", -4.99, 2.76, -1.52], ["Co", -7.0, 0.92, -5.01], ["Co", -7.41, 2.74, -1.91], ["Co", -8.68, 0.92, -0.75], ["Co", -8.03, 2.78, 0.46], ["Co", -15.95, 8.27, -7.41], ["Co", -5.63, 2.76, 3.04], ["Co", -8.78, 11.96, -3.03], ["Co", -9.4, 0.92, 1.55], ["Co", -14.57, 10.11, -8.49], ["Co", -7.01, 11.96, -5.01], ["Co", -7.38, 2.75, 5.02], ["Co", -8.02, 6.44, -6.51], ["Co", -6.37, 4.61, -0.45], ["Co", -5.63, 6.43, -3.93], ["Co", -8.78, 4.6, -3.03], ["Co", -9.41, 4.59, -5.44], ["Co", -4.98, 6.43, -1.52], ["Co", -7.01, 4.59, -5.01], ["Co", -7.39, 6.44, -1.96], ["Co", -8.03, 6.45, 0.45], ["Co", -15.95, 0.91, -0.43], ["Co", -15.23, 2.75, -3.92], ["Co", -8.78, 4.59, 3.95], ["Co", -9.41, 4.61, 1.52], ["Co", -14.59, 2.76, -1.53], ["Co", -7.02, 4.59, 1.96], ["Co", -17.0, 2.78, -1.91], ["Co", -8.02, 10.1, -6.51], ["Co", -6.37, 8.28, -0.45], ["Co", -5.63, 10.11, -3.93], ["Co", -8.79, 8.27, -3.06], ["Co", -9.41, 8.27, -5.45], ["Co", -14.58, 6.44, -8.49], ["Co", -7.01, 8.28, -5.0], ["Co", -7.38, 10.12, -1.95], ["Co", -8.04, 10.11, 0.43], ["Co", -15.98, 4.59, -0.42], ["Co", -15.21, 6.43, -3.91], ["Co", -18.35, 4.58, -3.04], ["Co", -9.39, 8.31, 1.57], ["Co", -14.59, 6.43, -1.51], ["Co", -16.59, 4.56, -5.03], ["Co", -7.41, 2.72, -8.88], ["Co", -17.7, 6.44, -4.23], ["Co", -8.67, 0.91, -7.73], ["Co", -17.62, 10.1, -6.51], ["Co", -6.36, 4.6, -7.42], ["Co", -15.21, 10.11, -3.92], ["Co", -8.76, 4.61, -10.0], ["Co", -18.98, 8.24, -5.4], ["Co", -4.98, 6.44, -8.49], ["Co", -16.59, 8.31, -5.02], ["Co", -7.38, 6.44, -8.92], ["Co", -3.22, 2.76, 0.46], ["Co", -11.16, 8.27, -7.43], ["Co", -10.42, -0.93, -3.94], ["Co", -13.56, 8.27, -10.0], ["Co", -4.62, 0.92, 1.53], ["Co", -9.78, 10.08, -8.53], ["Co", -11.8, 8.27, -11.99], ["Co", -12.18, -0.92, -1.96], ["Co", -3.22, 6.44, -6.51], ["Co", -11.15, 0.91, -7.42], ["Co", -0.81, 6.44, -3.92], ["Co", -3.97, 4.6, -3.03], ["Co", -4.61, 4.6, -5.44], ["Co", -9.79, 2.79, -8.52], ["Co", -2.21, 4.6, -5.01], ["Co", -2.58, 6.44, -1.97], ["Co", -12.82, 2.75, -6.52], ["Co", -11.15, 0.92, -0.46], ["Co", -10.42, 2.76, -3.94], ["Co", -13.56, 0.92, -3.03], ["Co", -4.61, 4.6, 1.53], ["Co", -9.8, 2.8, -1.55], ["Co", -11.8, 0.92, -5.01], ["Co", -12.19, 2.76, -1.96], ["Co", -3.23, 10.11, -6.51], ["Co", -11.16, 4.59, -7.42], ["Co", -10.41, 6.44, -10.91], ["Co", -3.97, 8.27, -3.03], ["Co", -4.61, 8.27, -5.43], ["Co", -9.77, 6.43, -8.49], ["Co", -2.21, 8.27, -5.02], ["Co", -12.18, 6.44, -8.92], ["Co", -12.84, 6.43, -6.53], ["Co", -11.17, 4.6, -0.45], ["Co", -10.43, 6.43, -3.94], ["Co", -13.59, 4.58, -3.03], ["Co", -14.19, 4.62, -5.41], ["Co", -9.81, 6.47, -1.56], ["Co", -11.8, 4.56, -5.04], ["Co", -12.21, 6.41, -1.91], ["Co", -12.9, 6.44, -4.22], ["Co", -8.01, -0.94, -6.51], ["Co", -6.36, 8.27, -7.42], ["Co", -5.61, -0.92, -3.91], ["Co", -8.75, 8.27, -10.0], ["Co", -9.41, -2.76, -5.44], ["Co", -4.98, 10.11, -8.49], ["Co", -7.0, 8.27, -11.98], ["Co", -7.4, -0.89, -1.93]]}, "notes_on_the_results": {"doubts": ["In r²SCAN a higher range of η moves the value by over 20%.", "In PBEsol, r²SCAN and LDA the value may be too high, since it would fall by over 15% if each spin's were taken less the perfect crystal's, which should be zero.", "The perfect crystal should give zero, but gives 43 µΩ·cm in PBEsol, 22 µΩ·cm in r²SCAN and 52 µΩ·cm in LDA, as the fit can take low transitions between a crystal's own bands for scattering. So the method may not resolve this value, which could be much too high.", "The perfect crystal has few or slow carriers, which so few k-points sample poorly, so with few or weak defects the value may be off severalfold.", "The methods differ by over 30%.", "Any ferromagnetism of this crystal is weak, depends on the functional, and may not be the real crystal's."]}, "run_times": ["relaxations with the learned potential PET-MAD, and not DFT, 4 runs (192 atoms): 26 to 34 s each on 4 vCPUs (Intel Xeon).", "PBEsol test for moments, in VASP, 4 runs (192 atoms): 2,122 to 3,453 s each on 32 vCPUs (AMD EPYC, Intel Xeon).", "PBEsol relaxation, in VASP, 4 runs (192 atoms): 2,010 to 5,915 s each on 32 vCPUs (AMD EPYC, Intel Xeon).", "r²SCAN single point with optical matrix elements, in VASP, 6 runs (192 atoms): 5,843 to 13,492 s each on 32 vCPUs (AMD EPYC, Intel Xeon).", "PBEsol single point with optical matrix elements, in VASP, 6 runs (192 atoms): 4,990 to 9,543 s each on 32 vCPUs (AMD EPYC, Intel Xeon).", "LDA single point with optical matrix elements, in VASP, 6 runs (192 atoms): 4,820 to 8,580 s each on 32 vCPUs (AMD EPYC, Intel Xeon)."]}